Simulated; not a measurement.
{"material": "amorphous Ta₅₂Al₂₈Ti₂₀ oxide", "family": "amorphous high-κ oxides", "design": {"base": "Ta", "second": "Ti", "second_percent": 20, "third": "Al", "third_percent": 28, "fourth": null, "fourth_percent": 0, "nitrogen": 0}, "nominal_atomic_percent": {"Al": 8.97, "O": 67.95, "Ta": 16.67, "Ti": 6.41}, "method": "One cell of this glass, which learned potentials quenched from the melt and DFT then relaxed. One cell's values scatter about the glass's. Springs kept the hot anions from pairing. So fast a quench leaves more disorder than a real glass has, and the composition may really crystallise or unmix. VASP then calculated the cells in r²SCAN+rVV10 at one k-point, without spin. A cell counts as relaxed if no force is over 0.15 eV/Å. A learned potential proposes how the ions follow a strain or a field, and directions in which it slides are pinned. That can leave one cell's modulus a fifth too high. The moduli are Voigt's averages, an upper bound. Neighbours are counted within 1.32 times the cation's usual distance to its three nearest anions, and their means are over the cations. The mean bond length averages each kind of bond's median. The formation energy is from the elements' crystals and molecules, whose runs had their own cutoff and k-meshes, with no correction. The electrons' responses are plain r²SCAN's. The spectrum is of independent electrons on a finer mesh, with the empty bands raised by HSE06's shift. Tauc's line is fitted where α is 30,000 to 200,000 per cm, and no gap is given where it ends well below the cells' lowest transitions. The index is at 633 nm, from ε∞ in a finite field, with that spectrum's dispersion.", "check_against_measurements": {"summary": "Against measurements on dense films and bulk glasses of oxides and oxynitrides, this method's mean error, and its root-mean-square error in a change, were: density 1% low and 5% (45 cases); Young's modulus 18% low and 21% (29 cases); index 1% high and 3% (34 cases); dielectric constant κ 3% low and 37% (76 cases); Tauc gap 13% low and 23% (31 cases, and 1 with no value). Over amorphous materials of all sorts, they were 1% high and 2% for 50 bond lengths, and 1% high and 13% for 53 coordination numbers. No formation energy or thermal conductivity was compared.", "properties": {"density": {"bar": "met", "least_change_taken_as_resolved": "12%"}, "Young's modulus": {"bar": "missed, with an error in a change of 21% (23% among films), against a bar of 11% and 64% for predicting no change", "least_change_taken_as_resolved": "26%"}, "refractive index": {"bar": "missed, with an error in a change of 4.1% among films, against a bar of 3.5% and 19% for predicting no change", "least_change_taken_as_resolved": "7%"}, "dielectric constant κ": {"bar": "missed, with an error in a change of 37% (45% among films), against a bar of 15% and 90% for predicting no change", "least_change_taken_as_resolved": "57%"}, "Tauc gap": {"bar": "missed, with an error in a change of 23%, against a bar of 9% and 39% for predicting no change", "least_change_taken_as_resolved": "26%"}, "mean bond length": {"bar": "missed, with an error in a change of 2.7% among films, against a bar of 2% and 22% for predicting no change", "least_change_taken_as_resolved": "4%"}, "mean coordination number": {"bar": "missed, with an error in a change of 13% (15% among films), against a bar of 10% and 69% for predicting no change", "least_change_taken_as_resolved": "17%"}}}, "atoms_in_the_cell": {"Al": 9, "O": 70, "Ta": 17, "Ti": 7}, "density_g_per_cm3": 6.172, "youngs_modulus_gpa": 76.53, "mean_coordination": 5.182, "mean_bond_length_angstrom": 1.903, "formation_energy_ev_per_atom": -3.114, "static_dielectric_constant": 18.115, "refractive_index": 2.073, "tauc_gap_ev": 4.407, "bulk_modulus_gpa": 66.005, "shear_modulus_gpa": 29.282, "electronic_dielectric_constant": 4.127, "hse06_gap_between_levels_at_gamma_ev": 4.218, "failures": [], "structure_from_the_learned_potential": {"cubic_cell_side_angstrom": 10.931, "positions_angstrom": {"Al": [[0.587, 0.921, 3.924], [7.011, 10.02, 6.657], [3.859, 8.484, 8.243], [8.851, 1.985, 0.82], [10.798, 3.827, 2.577], [4.451, 3.294, 10.513], [6.044, 3.623, 7.673], [8.293, 1.584, 8.472], [1.612, 8.129, 6.114]], "O": [[1.924, 7.673, 2.653], [10.209, 3.137, 1.044], [2.646, 3.871, 5.87], [4.724, 9.939, 7.606], [5.913, 2.677, 3.851], [7.395, 0.001, 8.182], [9.699, 5.728, 2.331], [4.21, 7.269, 6.953], [1.751, 5.859, 8.385], [3.854, 6.172, 1.35], [0.952, 6.066, 0.21], [5.231, 1.954, 7.596], [3.55, 4.792, 10.118], [2.997, 8.757, 5.146], [2.139, 8.575, 7.739], [8.801, 7.38, 7.463], [0.744, 9.351, 0.159], [3.53, 4.001, 3.242], [5.699, 10.438, 0.037], [2.26, 0.665, 1.069], [6.498, 8.351, 6.369], [6.492, 5.782, 10.739], [3.918, 9.659, 1.651], [1.075, 5.163, 2.657], [5.099, 3.336, 1.194], [0.804, 2.269, 2.813], [0.343, 10.516, 8.081], [8.922, 5.618, 9.573], [1.795, 3.308, 0.318], [9.667, 7.54, 0.417], [9.35, 9.634, 9.956], [5.331, 4.035, 6.104], [4.006, 1.631, 10.197], [8.247, 1.151, 10.213], [0.295, 1.811, 5.452], [9.707, 3.881, 3.991], [0.19, 8.854, 5.404], [4.964, 8.928, 3.73], [5.703, 3.697, 9.405], [6.047, 0.21, 5.618], [9.834, 1.819, 7.612], [2.873, 9.936, 9.664], [7.471, 10.031, 3.529], [4.404, 7.759, 9.733], [8.608, 9.899, 5.955], [8.242, 1.856, 5.187], [7.289, 8.377, 9.497], [7.901, 9.872, 1.056], [7.713, 3.435, 0.419], [0.62, 1.358, 9.942], [10.596, 4.262, 6.547], [8.29, 5.018, 5.697], [1.295, 3.424, 8.488], [1.345, 6.434, 5.787], [3.805, 1.472, 5.106], [10.332, 8.577, 2.528], [7.073, 4.957, 2.797], [7.854, 1.831, 2.346], [6.636, 5.493, 7.879], [3.753, 6.404, 4.307], [10.911, 7.78, 8.94], [5.582, 0.493, 2.626], [2.507, 1.029, 7.447], [6.272, 6.399, 4.925], [10.07, 10.883, 3.788], [10.125, 0.603, 1.107], [8.728, 7.346, 4.375], [5.973, 7.945, 1.341], [7.708, 3.173, 8.144], [1.858, 10.644, 3.566]], "Ta": [[1.378, 4.893, 6.804], [9.126, 7.47, 9.405], [1.737, 4.781, 9.985], [10.01, 9.64, 0.92], [8.492, 5.531, 3.85], [4.253, 0.677, 6.829], [4.215, 3.276, 4.856], [4.888, 7.637, 5.282], [7.423, 6.491, 6.577], [3.677, 10.924, 0.052], [0.743, 1.494, 8.148], [2.902, 9.195, 3.239], [2.886, 5.728, 2.817], [6.993, 0.994, 4.018], [7.418, 10.163, 10.063], [9.561, 9.237, 4.529], [6.116, 9.682, 2.128]], "Ti": [[1.02, 9.27, 9.13], [0.872, 1.853, 0.866], [0.007, 6.862, 1.642], [7.395, 4.516, 9.877], [6.591, 3.332, 2.062], [5.12, 6.886, 0.152], [9.766, 2.806, 5.724]]}}, "structure_relaxed_by_dft": {"cubic_cell_side_angstrom": 10.87, "positions_angstrom": {"Al": [[0.561, 0.966, 3.926], [6.919, 9.948, 6.635], [3.889, 8.421, 8.181], [8.813, 1.98, 0.797], [10.619, 3.845, 2.56], [4.36, 3.304, 10.433], [5.99, 3.658, 7.588], [8.233, 1.596, 8.403], [1.657, 8.078, 6.068]], "O": [[1.98, 7.658, 2.775], [10.162, 3.156, 0.974], [2.657, 3.802, 5.905], [4.786, 9.862, 7.547], [5.889, 2.618, 3.837], [7.339, 0.038, 8.108], [9.485, 5.627, 2.276], [4.26, 7.188, 6.918], [1.762, 5.877, 8.333], [3.765, 6.11, 1.415], [0.898, 6.027, 0.247], [5.178, 2.006, 7.426], [3.56, 4.881, 10.073], [3.083, 8.714, 5.159], [2.17, 8.529, 7.69], [8.88, 7.243, 7.389], [0.752, 9.291, 0.169], [3.422, 3.937, 3.252], [5.685, 10.365, 0.005], [2.275, 0.678, 1.104], [6.515, 8.25, 6.344], [6.428, 5.727, 10.694], [3.921, 9.598, 1.634], [0.961, 5.171, 2.714], [4.987, 3.279, 1.181], [0.734, 2.305, 2.797], [0.335, 10.459, 8.029], [8.895, 5.552, 9.562], [1.885, 3.306, 0.305], [9.545, 7.517, 0.438], [9.316, 9.57, 9.906], [5.331, 4.147, 6.019], [3.96, 1.633, 10.076], [8.226, 1.141, 10.134], [0.244, 1.879, 5.43], [9.513, 3.864, 3.962], [0.234, 8.826, 5.41], [4.967, 8.868, 3.704], [5.633, 3.668, 9.325], [5.994, 0.167, 5.544], [9.774, 1.848, 7.586], [2.874, 9.89, 9.608], [7.462, 9.917, 3.507], [4.387, 7.713, 9.691], [8.541, 9.833, 5.949], [8.164, 1.842, 5.213], [7.282, 8.323, 9.332], [7.869, 9.809, 1.027], [7.626, 3.373, 0.408], [0.639, 1.368, 9.889], [10.508, 4.324, 6.528], [8.162, 4.896, 5.696], [1.3, 3.432, 8.444], [1.433, 6.388, 5.688], [3.756, 1.434, 5.021], [10.28, 8.491, 2.543], [6.902, 4.907, 2.702], [7.85, 1.804, 2.341], [6.614, 5.495, 7.909], [3.837, 6.249, 4.347], [0.017, 7.724, 8.941], [5.585, 0.473, 2.576], [2.496, 1.003, 7.38], [6.422, 6.41, 4.766], [10.005, 10.825, 3.754], [10.089, 0.62, 1.097], [8.79, 7.272, 4.387], [5.921, 7.858, 1.314], [7.652, 3.183, 8.072], [1.845, 10.636, 3.623]], "Ta": [[1.387, 4.872, 6.772], [9.089, 7.409, 9.353], [1.731, 4.802, 9.934], [9.967, 9.597, 0.949], [8.258, 5.508, 3.858], [4.237, 0.656, 6.734], [4.211, 3.254, 4.828], [4.906, 7.552, 5.225], [7.423, 6.45, 6.581], [3.681, 0.012, 0.05], [0.739, 1.49, 8.083], [2.931, 9.213, 3.254], [2.796, 5.705, 2.886], [7.009, 0.954, 3.977], [7.4, 10.108, 9.962], [9.525, 9.173, 4.539], [6.106, 9.59, 2.086]], "Ti": [[1.039, 9.225, 9.089], [0.904, 1.879, 0.862], [10.747, 6.762, 1.669], [7.336, 4.483, 9.805], [6.5, 3.27, 2.021], [5.017, 6.772, 0.164], [9.64, 2.88, 5.715]]}}, "run_times": ["melt and quench on the learned potential PET-MAD-S 1.6 (with VASP's single points, to correct its pressure), 6 runs (100 to 103 atoms): 3,232 to 6,723 s each on 4 vCPUs (AMD EPYC, Intel Xeon).", "r²SCAN+rVV10 relaxation in VASP, 6 runs (100 to 103 atoms): 343 to 2,572 s each on 16 vCPUs (AMD EPYC, Intel Xeon).", "r²SCAN response to a field in VASP, 4 runs (100 to 103 atoms): 913 to 1,736 s each on 16 vCPUs (AMD EPYC, Intel Xeon).", "r²SCAN+rVV10 force constants in VASP, 4 runs (100 to 103 atoms): 535 to 821 s each on 16 vCPUs (AMD EPYC).", "r²SCAN+rVV10 elastic constants in VASP, 6 runs (100 to 103 atoms): 516 to 1,811 s each on 16 vCPUs (AMD EPYC, Intel Xeon).", "HSE06 levels in VASP, 4 runs (100 to 103 atoms): 161 to 293 s each on 16 vCPUs (AMD EPYC, Intel Xeon).", "r²SCAN optical spectrum in VASP, 4 runs (100 to 103 atoms): 418 to 976 s each on 16 vCPUs (AMD EPYC, Intel Xeon)."]}